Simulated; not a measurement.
{"formula": "Yb2Cd(BO3)2", "space_group": "C2/m", "property": "band gap", "method": {"name": "HSE06, without phonons or spin–orbit coupling, but for the values that name the coupling", "program": "dft", "known_error": "In our tests on two compounds of divalent ytterbium, HSE06's gap without spin–orbit coupling was 0.3 and 0.85 eV narrower than the measured one."}, "notes": ["The change that spin–orbit coupling makes to the gap is from HSE06 made self-consistent with it.", "HSE06 puts ytterbium's filled 4f levels too high, so a gap that starts from them is too narrow, and far too narrow with the coupling.", "Coordinates of k are in the reciprocal axes of the conventional cell.", "The remaining notes are on the crystal's structure and ground state.", "r²SCAN binds trivalent Yb too weakly, by about 0.6 eV for each Yb atom beyond its usual error, and divalent YbCl₂ by 0.4, in our tests against measurement."], "caution": "The crystal's structure or ground state is in some doubt; see the notes after the results.", "structure": {"cell": {"a": 9.01, "b": 5.136, "c": 6.191, "beta": 118.35}, "sites": [["Yb", "4i", 0.2054, 0, 0.6864], ["Cd", "2a", 0, 0, 0], ["B", "4i", 0.4632, 0, 0.2553], ["O", "4i", 0.2918, 0, 0.1299], ["O", "8j", 0.0564, 0.2702, 0.3195]], "relaxed_in": "r²SCAN", "starting_structure": "a calculated one from the Open Quantum Materials Database"}, "values": {"band_gap_eV": 1.27, "gap_type": "direct", "valence_top_at": "Γ", "conduction_bottom_at": "Γ", "least_direct_gap_eV": 1.27, "band_gap_with_spin_orbit_eV": 0.73, "least_direct_gap_with_spin_orbit_eV": 0.73}, "ground_state": {"method": "r²SCAN", "program": "dft", "energy_above_hull_meV_per_atom": 240, "band_gap_eV": 0.0, "band_gap_with_spin_orbit_eV": 0.0, "magnetic_order": "none"}, "notes_on_the_results": {"notes": ["The valence bands are as high at the zone-boundary point k = (0, 0, 0.5), to within 0.01 eV.", "The structure was relaxed as a metal's, since r²SCAN leaves it no gap.", "The remaining notes are on the crystal's structure and ground state.", "r²SCAN puts ytterbium's filled 4f states too high, which often closes a gap. In that functional the crystal's electrons nearly fill whole bands, so the real one may well be a semiconductor.", "Spin–orbit coupling takes the ground state's density of states at the Fermi level from 0.38 to 0.23 per eV per atom."]}, "run_times": {"this_property": ["HSE06 single point with band energies (11 atoms, 135 k-points, bands at 8 k-points): 2.4 min on 16 vCPUs (Intel Xeon).", "r²SCAN+SOC single point with band energies (11 atoms, 245 k-points, with a search for the band edges over many further k-points): 15 s on 16 vCPUs (Intel Xeon).", "HSE06+SOC single point with band energies, 2 runs (11 atoms, 135 k-points): 14 min (bands at 5 k-points) and 32 min (bands at 2 k-points) on 16 vCPUs.", "Together these used 13 vCPU-hours."]}}